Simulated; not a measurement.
{"formula": "PtIn6Ge2O9", "space_group": "Fm-3m", "property": "point defect", "of": {"defect": "Ge vacancy"}, "method": {"name": "r²SCAN supercell at one k-point, searched from several starting structures in PBEsol, corrected for its size, and set against HSE06's band edges", "program": "VASP 6.6.1, with our DFT code for the band edges and the permittivity, and pydefect 0.10.1 for the correction", "known_error": "This sort of defect wasn't checked systematically, but donors' levels deeper than 0.1 eV were 0.4 eV from measured ones on average, and anion vacancies' 0.6 eV, and localised holes were up to 0.8 eV too deep; formation energies were 0.5 eV off for Schottky and Frenkel pairs, nearly all in halides, and a like calculation of neutral oxygen vacancies was 0.8 eV off."}, "notes": ["The remaining notes are on the crystal's structure and ground state.", "The gap of an oxide of Zn, Cd, In or tetravalent Sn in r²SCAN is often half the real one."], "caution": "Some of these results are doubtful; see the notes after them.", "structure": {"cell": {"a": 10.1}, "sites": [["Pt", "4a", 0, 0, 0], ["In", "24e", 0.2615, 0, 0], ["Ge", "8c", 0.25, 0.25, 0.25], ["O", "4b", 0.5, 0.5, 0.5], ["O", "32f", 0.3504, 0.3504, 0.3504]], "relaxed_in": "r²SCAN", "starting_structure": "a measured one from the Crystallography Open Database"}, "values": {"host_band_gap_eV": 2.55, "stable_charges": [2, 0, -3, -4], "further_charges_may_be_stable": true, "transition_levels": [{"charges": "+2/0", "above_valence_band_eV": 0.27, "below_conduction_band_eV": 2.27}, {"charges": "0/-3", "above_valence_band_eV": 0.36, "below_conduction_band_eV": 2.19}, {"charges": "-3/-4", "above_valence_band_eV": 1.03, "below_conduction_band_eV": 1.52, "kind": "hole localised at the defect"}], "formation_energy_with_fermi_level_at_valence_band_top_eV": {"+2": 7.37, "0": 7.92, "-2": 8.86, "-3": 8.99, "-4": 10.02}, "formation_energy_with_fermi_level_in_mid_gap_eV": 4.93, "growth_for_these_energies": {"favours_the_defect": "most", "chemical_potentials_from_elements_at_0_K_eV": {"Ge": -0.52}, "in_equilibrium_with": ["solid In₂O₃ from the Materials Project", "solid In₂Ge₂O₇ from the Materials Project", "solid Pt₃In₂Ge (structure by analogy)"]}, "opposite_growth": {"chemical_potentials_from_elements_at_0_K_eV": {"Ge": 0.0}, "in_equilibrium_with": ["elemental Ge"], "adds_to_formation_energy_eV": 0.52}, "unpaired_electrons": {"+2": 0, "0": 0, "-3": 1, "-4": 0}, "capture_of_a_carrier": {"charge_before": -3, "captures": "electron", "zero_phonon_line_eV": 1.52, "relaxation_energy_eV": 0.97, "mean_phonon_energy_meV": 52, "huang_rhys_factor": 18.7, "classical_barrier_to_nonradiative_capture_eV": 0.08, "emission_peak_if_radiative_eV": null, "emission_width_at_300_K_eV": null}}, "ground_state": {"method": "r²SCAN", "program": "our DFT code", "energy_above_hull_meV_per_atom": 0, "magnetic_order": "none"}, "notes_on_the_results": {"notes": ["Charges from +2 to −4 were calculated, in a supercell of 72 atoms whose images lie 10.1 Å apart. There, at one mean-value k-point, away from Γ, VASP relaxed 29 defect structures with PBEsol, and then, with r²SCAN, the best at each charge that the defect held. A relaxation stops, often at its first step in the second functional, once it is predicted to gain under 4 meV more in the first or 8 meV in the second, and that gain is counted. One that runs out of steps may have up to 50 meV left. The size correction (after Kumagai and Oba) uses a static permittivity of 18.4.", "Aligned by the mean electrostatic potential, HSE06's valence-band top lies 0.32 eV below r²SCAN's, and its conduction-band bottom 0.22 eV above r²SCAN's, whose gap is 2.01 eV with the supercell's settings. These values leave out spin–orbit coupling, which narrows the ground state's gap by 0.09 eV. Unless it is said below, a deep level stays put while those edges move, so its depth changes by that edge's shift.", "The level (+2/0) takes more than one electron at once, and there the charge +1 lies at most 0.27 eV higher (which is what a free hole adds to the charge of 0), so the size of any negative U isn't known. The level (0/−3) is where those two charges cross, but the charge −1 may be stable between them, since its hole might trap itself in so polar a crystal, and no distortion that would trap it was calculated. The charge of 0 may not be stable at all, since the state at a charge of −1 may lie lower. At the level (−3/−4) the hole is localised on a pair of O that were 2.61 Å apart. Its energy is taken from the orbital that it empties, in the distorted cell with that orbital filled, since r²SCAN would spread it out, and moves with the valence-band top from r²SCAN to HSE06.", "At a charge of −4, its 4 nearest O (at first 1.76 Å away) move about 0.2 Å outwards. At a charge of 0, one O atom nearby moves 1.7 Å, into the empty site, and then has 2 O at 1.46 Å, while one other O atom moves 0.9 Å towards the site. At a charge of +2, one O atom nearby moves 1.5 Å, into the empty site, and then has 2 O at 1.39 to 1.46 Å, while 3 other O atoms move 0.8 to 1.5 Å towards the site, and 4 atoms have between them formed 3 O–O bonds of 1.39 to 1.46 Å. At a charge of −3 the defect has the localised hole. It is shared by two O, which close from 2.61 to 2.27 Å and hold 52% and 34% of its orbital.", "At a charge of −2 it or the atoms near it can rearrange, but the best such structure that was found misses being stable by 0.23 eV where it comes nearest: its 4 nearest O (at first 1.76 Å away) move by up to 0.2 Å outwards and 0.2 Å inwards, and two O have formed a bond of 1.46 Å.", "At a charge of −3 the defect can capture an electron from the conduction-band bottom, which frees 1.52 eV. The atoms then move, by 3.4 amu^½ Å in mass-weighted distance, and give 0.97 eV to phonons, so the emission peaks at 0.54 eV. Of that relaxation, 0.15 eV is the correction for the cell's size, mostly for the ions' polarisation beyond it. The motion and its forces are only those within the cell. By the forces that set off that motion, the phonons' mean energy is 52 meV, and so the Huang–Rhys factor is 19. That makes the band 0.53 eV wide at half its height in the cold, and 0.61 eV at 300 K. The two states' parabolas cross 0.08 eV up, which is the classical barrier to capture without light. Any error in HSE06's gap passes into these energies. Stiff modes rule the phonons' mean energy, so the Huang–Rhys factor is a lower bound. By these energies so much of what the capture frees goes to phonons that it would hardly give light, so its peak and width are only for information. In our tests in GaN, this method's emission peaks were 0.15 to 0.9 eV too low.", "At a charge of −2 or above, the vacancy's holes can bond the anions around it in many ways. So further starting structures brought those anions together, or moved one towards the empty site. The most promising new structures, if any, were also relaxed in r²SCAN, and count where it finds them clearly lower. A still lower one isn't ruled out. That near the valence-band top, and at so high a charge, (+2/0) may not lie in the gap at all, given the error of the correction for the cell's size.", "These further numbers aren't settled. A state at a charge of −1 isn't counted, since some of the charge is in a band. If it is counted, then by r²SCAN's own states, at +2, +1, 0, −1, −2 and −4, without the trapped one, the metastable (−1/−2) lies 0.33 eV above the valence-band top, and (0/−2) lies 0.47 eV above the valence-band top. A carrier in a wide orbital is counted from its band edge there, and moves with it from r²SCAN to HSE06. The energy of so spread a hole depends on the cell. At its one k-point, the perfect crystal's highest filled level lies 0.05 eV below the valence-band top.", "By this method a hole also traps itself in the perfect crystal, by perhaps 0.28 eV, so no more than the rest of its depth binds it to the defect.", "O₂ is taken as no richer than at 1000 K and 1 bar, and all else is at 0 K. With the Fermi level less than 0.04 eV below the conduction-band bottom its energy is below zero, so it would form until it had pushed the Fermi level back.", "The size correction reaches 1.6 eV, so the energy at a charge of −4 is less sure. The level (+2/0) lies inside r²SCAN's own valence band, and would leave the gap if it moved with that edge to HSE06's. By this method, the last hole at a charge of +2 is bound hardly more deeply, if at all, than one that traps itself in the perfect crystal, which gains perhaps 0.28 eV with its self-interaction avoided. So it may belong or pass to the host, and that charge may not be stable. Only the nearest neighbours are listed, so longer bonds may be left out. In such a compound of Pt, HSE06's gap may be too wide as well as too narrow, and the levels' depths err with it. The edges' error also passes into the formation energies of charged states, and of those with a shallow or localised carrier."]}, "run_times": {"this_property": ["Our DFT code, r²SCAN single point (18 atoms, 4×4×4 k-mesh): 7 s on 4 vCPUs (AMD EPYC 9R45).", "Our DFT code, HSE06 single point with band energies (18 atoms, 4×4×4 k-mesh, bands at 1 k-point): 59 s on 16 vCPUs (AMD EPYC).", "Our DFT code, r²SCAN single point with band energies (18 atoms, 4×4×4 k-mesh, bands at 4 k-points): 13 s on 4 vCPUs (Intel Xeon Platinum 8259CL).", "Our DFT code, r²SCAN DFPT Γ-point phonons, permittivity and Born charges with their ground state (18 atoms, 4×4×4 k-mesh, further k-points of its own for the field's response): 40 s on 16 vCPUs (AMD EPYC).", "pydefect, finite-size charge corrections, 30 runs: 2 to 4 s each on 4 vCPUs, summing to 82 s.", "Its runs, timed or not, include those on the perfect crystal, and any on an element, but not those behind its hull of competing phases."]}}